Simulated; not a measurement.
{"formula": "Ti4Ga5Al", "space_group": "P4/m", "property": "Bader charges", "method": {"name": "r²SCAN, with Bader's analysis of the density", "program": "our DFT code", "known_error": "In our tests on over 100 crystals, our DFT code's and VASP's mean charges of an element differed by 0.01 e in the median, and by about 0.3 e at most, in perchlorates, where our DFT code's match a calculation with all the electrons."}, "notes": ["Sites are numbered by element in the order of the structure's list, and are given only where an element's atoms differ by 0.05 e or more.", "A Bader charge is not an oxidation state: in a salt it's usually smaller, and in an alloy it also counts how the atoms share the space.", "Our own script averages the atoms' charges, and gives any maximum of the density on a bond between two like atoms of a non-metal or metalloid to those atoms.", "Electrons between the atoms, as in an electride, count as an atom's unless the density has a maximum there."], "structure": {"cell": {"a": 6.243, "c": 4}, "sites": [["Ti", "4j", 0.1952, 0.3725, 0], ["Ga", "1a", 0, 0, 0], ["Ga", "4k", 0.1068, 0.681, 0.5], ["Al", "1d", 0.5, 0.5, 0.5]], "relaxed_in": "r²SCAN", "starting_structure": "a calculated one, made by putting other elements into a structure from the Materials Project or the Crystallography Open Database and relaxing it with the learned potential PET-OMat"}, "values": {"mean_charges_e": {"Ti": 1.03, "Ga": -0.85, "Al": 0.16}, "charges_of_unlike_sites_e": {"Ga1": -0.48, "Ga2": -0.95}, "mean_basin_volumes_Å3": {"Ti": 11.8, "Ga": 18.8, "Al": 14.9}}, "ground_state": {"method": "r²SCAN", "program": "our DFT code", "energy_above_hull_meV_per_atom": 0, "magnetic_order": "none"}, "run_times": {"this_property": ["Our DFT code, r²SCAN single point with Bader charges (10 atoms, 576 k-points): 39 s on 4 vCPUs (AMD EPYC)."]}}